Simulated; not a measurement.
{"material": "amorphous Hf₆₅Ta₃₅ oxide", "family": "optical oxide films and glasses", "design": {"base": "Hf", "second": "Ta", "second_percent": 35, "third": null, "third_percent": 0, "fourth": null, "fourth_percent": 0}, "nominal_atomic_percent": {"Hf": 20.47, "O": 68.5, "Ta": 11.02}, "method": "One cell of this glass, which learned potentials quenched from the melt and DFT then relaxed. One cell's values scatter about the glass's. Springs kept the hot anions from pairing. So fast a quench leaves more disorder than a real glass has, and the composition may really crystallise or unmix. VASP then calculated the cells in r²SCAN+rVV10 at one k-point, without spin. A cell counts as relaxed if no force is over 0.15 eV/Å. A learned potential proposes how the ions follow a strain or a field, and directions in which it slides are pinned. That can leave one cell's modulus a fifth too high. The moduli are Voigt's averages, an upper bound. Neighbours are counted within 1.32 times the cation's usual distance to its three nearest anions, and their means are over the cations. The mean bond length averages each kind of bond's median. The formation energy is from the elements' crystals and molecules, whose runs had their own cutoff and k-meshes, with no correction. The electrons' responses are plain r²SCAN's. The spectrum is of independent electrons on a finer mesh, with the empty bands raised by HSE06's shift. Tauc's line is fitted where α is 30,000 to 200,000 per cm, and no gap is given where it ends well below the cells' lowest transitions. The index is at 633 nm, from ε∞ in a finite field, with that spectrum's dispersion.", "check_against_measurements": {"summary": "Against measurements on dense films and bulk glasses of oxides and oxynitrides, this method's mean error, and its root-mean-square error in a change, were: density 1% low and 5% (45 cases); Young's modulus 18% low and 21% (29 cases); index 1% high and 3% (34 cases); dielectric constant κ 3% low and 37% (76 cases); Tauc gap 13% low and 23% (31 cases, and 1 with no value). Over amorphous materials of all sorts, they were 1% high and 2% for 50 bond lengths, and 1% high and 13% for 53 coordination numbers. No formation energy or thermal conductivity was compared.", "properties": {"density": {"bar": "met", "least_change_taken_as_resolved": "12%"}, "Young's modulus": {"bar": "missed, with an error in a change of 21% (23% among films), against a bar of 11% and 64% for predicting no change", "least_change_taken_as_resolved": "26%"}, "refractive index": {"bar": "missed, with an error in a change of 4.1% among films, against a bar of 3.5% and 19% for predicting no change", "least_change_taken_as_resolved": "7%"}, "dielectric constant κ": {"bar": "missed, with an error in a change of 37% (45% among films), against a bar of 15% and 90% for predicting no change", "least_change_taken_as_resolved": "57%"}, "Tauc gap": {"bar": "missed, with an error in a change of 23%, against a bar of 9% and 39% for predicting no change", "least_change_taken_as_resolved": "26%"}, "mean bond length": {"bar": "missed, with an error in a change of 2.7% among films, against a bar of 2% and 22% for predicting no change", "least_change_taken_as_resolved": "4%"}, "mean coordination number": {"bar": "missed, with an error in a change of 13% (15% among films), against a bar of 10% and 69% for predicting no change", "least_change_taken_as_resolved": "17%"}}}, "atoms_in_the_cell": {"Hf": 20, "O": 70, "Ta": 12}, "density_g_per_cm3": 9.134, "youngs_modulus_gpa": 138.575, "mean_coordination": 6.25, "mean_bond_length_angstrom": 2.06, "formation_energy_ev_per_atom": -3.458, "static_dielectric_constant": 20.424, "refractive_index": 2.148, "tauc_gap_ev": 4.735, "bulk_modulus_gpa": 119.772, "shear_modulus_gpa": 53.006, "electronic_dielectric_constant": 4.457, "hse06_gap_between_levels_at_gamma_ev": 4.786, "failures": [], "structure_from_the_learned_potential": {"cubic_cell_side_angstrom": 10.929, "positions_angstrom": {"Hf": [[8.269, 4.983, 2.722], [2.911, 5.957, 2.492], [5.31, 1.271, 8.301], [7.986, 0.597, 0.883], [5.136, 6.628, 0.374], [3.077, 9.582, 9.389], [5.531, 4.297, 7.952], [3.002, 1.569, 6.146], [1.102, 6.09, 10.44], [8.807, 5.544, 8.768], [5.706, 8.99, 2.696], [3.41, 3.788, 10.853], [8.295, 7.821, 0.773], [2.488, 5.883, 5.78], [6.718, 3.75, 0.427], [5.03, 7.243, 8.163], [5.104, 9.361, 6.077], [0.025, 7.307, 2.954], [5.156, 3.583, 4.339], [8.065, 9.392, 8.73]], "O": [[9.308, 6.578, 2.016], [2.985, 0.72, 8.496], [3.772, 5.14, 4.283], [1.571, 0.567, 2.476], [5.037, 5.642, 9.469], [3.888, 8.859, 4.464], [8.984, 5.285, 6.581], [7.33, 0.382, 8.365], [10.43, 8.607, 1.071], [8.649, 0.035, 5.368], [8.734, 1.837, 10.231], [9.711, 8.82, 7.783], [7.879, 8.858, 2.701], [6.146, 4.557, 5.831], [7.341, 4.366, 9.593], [9.185, 2.497, 6.263], [3.291, 9.989, 0.493], [8.611, 3.46, 1.232], [1.722, 7.884, 9.509], [3.29, 2.377, 4.241], [6.816, 2.641, 7.767], [10.121, 5.046, 10.625], [8.224, 9.813, 10.706], [1.736, 6.657, 3.974], [3.101, 6.027, 0.362], [5.573, 7.309, 5.937], [3.468, 1.922, 0.802], [4.723, 0.342, 6.568], [7.161, 5.822, 0.999], [10.112, 5.574, 4.112], [0.339, 2.919, 1.437], [1.294, 9.882, 7.935], [0.978, 4.65, 6.116], [6.291, 1.774, 0.444], [8.822, 3.471, 4.071], [8.173, 0.999, 2.882], [7.232, 6.172, 3.94], [4.951, 4.568, 0.935], [8.293, 7.385, 9.699], [9.616, 3.536, 8.677], [10.069, 0.374, 1.191], [2.184, 10.889, 5.145], [0.511, 2.949, 4.193], [6.418, 9.619, 4.534], [2.616, 3.976, 2.069], [4.437, 7.309, 2.275], [1.355, 7.428, 6.449], [10.746, 6.454, 8.703], [1.027, 6.269, 1.543], [6.324, 8.185, 0.884], [4.224, 10.678, 2.724], [10.231, 8.852, 4.069], [6.327, 1.932, 4.885], [3.77, 8.752, 7.525], [4.968, 10.88, 9.811], [1.137, 10.469, 10.297], [1.242, 1.916, 7.007], [4.754, 3.001, 9.459], [4.309, 2.888, 6.912], [1.502, 8.954, 2.567], [9.978, 0.577, 8.152], [0.542, 2.059, 9.902], [6.233, 10.572, 1.526], [6.881, 6.068, 7.793], [4.471, 8.079, 9.905], [3.916, 5.721, 7.218], [8.232, 7.927, 5.74], [6.424, 3.826, 2.86], [1.797, 4.373, 9.868], [6.391, 8.875, 7.775]], "Ta": [[7.147, 6.29, 5.792], [4.601, 0.413, 0.732], [8.478, 9.283, 4.501], [10.145, 3.156, 10.814], [1.618, 2.516, 2.816], [8.099, 1.724, 4.569], [10.207, 4.225, 5.42], [2.674, 10.035, 3.607], [0.562, 10.193, 1.113], [0.517, 8.115, 7.926], [0.96, 0.849, 8.528], [8.655, 1.955, 8.119]]}}, "structure_relaxed_by_dft": {"cubic_cell_side_angstrom": 10.764, "positions_angstrom": {"Hf": [[8.189, 4.869, 2.713], [2.858, 5.839, 2.47], [5.09, 1.257, 8.316], [8.006, 0.559, 0.966], [5.013, 6.556, 0.347], [2.987, 9.49, 9.169], [5.403, 4.288, 7.712], [2.868, 1.556, 6.086], [0.857, 6.29, 10.468], [8.699, 5.528, 8.638], [5.683, 8.812, 2.675], [3.131, 3.735, 10.723], [8.196, 7.659, 0.684], [2.558, 5.667, 5.75], [6.557, 3.703, 0.45], [5.157, 7.263, 8.071], [5.109, 9.353, 5.96], [0.012, 7.088, 3.165], [5.076, 3.469, 4.277], [8.111, 9.492, 8.558]], "O": [[9.13, 6.567, 2.124], [2.925, 0.804, 8.232], [3.765, 5.031, 4.191], [1.576, 0.419, 2.459], [5.228, 5.599, 9.348], [3.93, 8.687, 4.401], [8.903, 5.249, 6.493], [7.093, 0.566, 8.607], [10.528, 8.178, 0.565], [8.475, 0.012, 5.61], [8.768, 1.843, 10.218], [9.589, 8.672, 7.494], [7.852, 8.783, 2.535], [6.151, 4.496, 5.674], [7.293, 3.91, 9.241], [8.948, 2.504, 6.343], [3.006, 9.877, 0.506], [8.485, 3.451, 1.215], [1.713, 7.8, 9.304], [3.251, 2.237, 4.071], [6.496, 2.526, 7.428], [9.701, 5.245, 10.56], [8.168, 9.691, 10.579], [1.757, 6.464, 4.029], [2.919, 5.933, 0.267], [5.63, 7.301, 5.861], [3.388, 1.895, 0.848], [4.69, 0.483, 6.475], [7.059, 5.733, 0.839], [9.961, 5.385, 4.119], [0.26, 2.733, 1.494], [1.292, 9.763, 7.649], [1.002, 4.521, 6.159], [6.134, 1.73, 0.329], [8.683, 3.339, 4.074], [8.299, 0.65, 3.1], [6.975, 6.074, 3.757], [4.74, 4.485, 0.909], [8.147, 7.404, 9.418], [9.65, 3.575, 8.599], [10.016, 0.056, 1.236], [2.153, 10.661, 5.105], [0.502, 2.786, 4.234], [6.431, 9.539, 4.429], [2.48, 3.881, 2.048], [4.353, 7.195, 2.236], [1.46, 7.274, 6.295], [10.602, 6.353, 8.535], [0.931, 6.078, 1.715], [6.23, 8.099, 0.828], [4.159, 10.416, 2.665], [10.272, 8.944, 3.882], [6.174, 1.776, 4.708], [3.812, 8.71, 7.398], [4.782, 10.61, 9.725], [1.053, 10.293, 9.944], [1.033, 1.884, 6.816], [4.42, 3.055, 9.184], [4.032, 3.169, 6.453], [1.566, 8.585, 2.46], [9.566, 0.546, 8.152], [0.621, 1.989, 9.749], [6.198, 10.502, 1.589], [6.845, 5.977, 7.618], [4.367, 7.986, 9.766], [3.96, 5.787, 7.191], [8.314, 7.791, 5.304], [6.337, 3.695, 2.711], [1.229, 4.291, 10.197], [6.442, 8.934, 7.604]], "Ta": [[7.166, 6.251, 5.613], [4.515, 0.387, 0.794], [8.492, 9.365, 4.279], [10.168, 3.303, 10.641], [1.607, 2.353, 2.827], [7.975, 1.637, 4.686], [10.093, 4.02, 5.474], [2.597, 9.763, 3.571], [0.736, 9.819, 0.962], [0.548, 7.983, 7.706], [0.709, 0.808, 8.326], [8.258, 2.181, 8.261]]}}, "run_times": ["melt and quench on the learned potential PET-MAD-S 1.6 (with VASP's single points, to correct its pressure), 4 runs (98 to 102 atoms): 7,473 to 9,599 s each on 4 vCPUs (AMD EPYC).", "r²SCAN+rVV10 relaxation in VASP, 6 runs (98 to 102 atoms): 290 to 548 s each on 16 vCPUs (AMD EPYC, Intel Xeon).", "r²SCAN response to a field in VASP, 4 runs (98 to 102 atoms): 936 to 1,709 s each on 16 vCPUs (AMD EPYC, Intel Xeon).", "r²SCAN+rVV10 force constants in VASP, 4 runs (98 to 102 atoms): 491 to 828 s each on 16 vCPUs (AMD EPYC, Intel Xeon).", "r²SCAN+rVV10 elastic constants in VASP, 6 runs (98 to 102 atoms): 798 to 1,495 s each on 16 vCPUs (AMD EPYC).", "HSE06 levels in VASP, 4 runs (98 to 102 atoms): 180 to 216 s each on 16 vCPUs (AMD EPYC, Intel Xeon).", "r²SCAN optical spectrum in VASP, 4 runs (98 to 102 atoms): 458 to 877 s each on 16 vCPUs (AMD EPYC, Intel Xeon).", "melt and quench on the learned potential PET-MAD-S 1.6, 2 runs (102 atoms): 5,418 to 5,987 s each on 4 vCPUs (Intel Xeon)."]}